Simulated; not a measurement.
{"formula": "SrMo6S8", "space_group": "R-3", "property": "band gap", "method": {"name": "HSE06, without phonons or spin–orbit coupling", "program": "dft", "known_error": "We have no test on such magnets, and in our tests on 44 magnetic insulators of 3d metals HSE06 missed the measured gap by 0.7 eV on average."}, "notes": ["The least direct gap is taken within one spin.", "HSE06's band edges were sought on its k-mesh, at points where the ground state's bands lie at or near their edges, and where its own levels pointed to a narrower gap. So a place that symmetry doesn't fix is usually taken from those bands, and is only rough.", "An atomic sphere holds only a third to three quarters of a 4d or 5d ion's spin.", "Coordinates of k are in the reciprocal axes of the conventional cell."], "caution": "Some of these results are doubtful; see the notes after them.", "structure": {"cell": {"a": 9.314, "c": 11.623}, "sites": [["Sr", "3a", 0, 0, 0], ["Mo", "18f", 0.0133, 0.1704, 0.4052], ["S", "6c", 0, 0, 0.2467], ["S", "18f", 0.0115, 0.3768, 0.2517]], "relaxed_in": "r²SCAN", "starting_structure": "a measured one from the Crystallography Open Database"}, "values": {"band_gap_eV": 0.27, "gap_type": "between opposite spins", "valence_top_at": "near k = (0.17, −0.12, 0.43)", "conduction_bottom_at": "zone-boundary point k = (0.5, 0, 0.5)", "least_direct_gap_eV": 0.31, "least_direct_gap_at": "Γ", "sizes_of_the_largest_moments_within_atomic_spheres_μB": {"Mo": 0.17}}, "ground_state": {"method": "r²SCAN", "program": "dft", "energy_above_hull_meV_per_atom": 0, "band_gap_eV": 0.0, "magnetic_order": "ferromagnetic"}, "notes_on_the_results": {"notes": ["The valence top is in the majority spin, and the conduction bottom in the other.", "HSE06 can hold up moments and open a false gap in a compound of a 4d or 5d metal that is really a metal, as many ruthenates and molybdates are.", "The remaining notes are on the crystal's structure and ground state.", "DFT often gives a metal weak moments that the real one lacks, so this one's may not be real.", "The ground state's Fermi level lies about 0.4 eV below a gap of about 1.2 eV, with 2 holes between them for every 15 atoms."]}, "run_times": {"this_property": ["HSE06 single point with band energies, 5 runs (15 atoms, 54 k-points, spin-polarised): from 3.7 min (bands at 3 k-points) to 11 min (bands at 5 k-points) on 16 vCPUs (AMD EPYC), summing to 35 min.", "PBEsol+U single point, 4 runs (15 atoms, 3×3×3 k-mesh, spin-polarised): 16 s to 3.4 min each on 4 vCPUs, summing to 4.3 min.", "PBEsol+U search for the lowest filling of the orbitals (15 atoms, 3×3×3 k-mesh, spin-polarised, light settings): 12 min on 4 vCPUs (Intel Xeon).", "HSE06 single point with band energies, with its SCF unconverged, 2 runs (15 atoms, 54 k-points, bands at 5 k-points, spin-polarised): 4.5 to 7.1 min each on 16 vCPUs.", "Together these used 13 vCPU-hours."]}}